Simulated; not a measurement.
{"formula": "Mo2Mn4Ga3C3", "space_group": "C2/c", "property": "electric field gradients and quadrupole couplings", "method": {"name": "r²SCAN", "program": "dft", "known_error": "In our tests on 74 crystals, none a known magnet or with a U, 83 quadrupole couplings lay typically 10% from the measured ones, but small ones can be far off, and in four salts with nearly degenerate d orbitals Fe's Mössbauer splittings were mostly 1.6 to 3 times too large."}, "notes": ["The gradients are for atoms at rest. Vzz is the tensor's principal value of largest size. A coupling is the size of eQVzz/h, for the isotope's tabulated quadrupole moment Q (Stone, IAEA, INDC(NDS)-0833, 2021). A site's number counts its element's sites in the structure's order.", "The gradients are those of the magnetic state, whose order, uneven filling of the orbitals or slight distortion can give a site a gradient or an asymmetry that the structure's symmetry forbids. Where it makes a site's atoms differ, the largest is given. An NQR line leaves out the hyperfine field of that order, which would split it.", "The remaining notes are on the crystal's structure and ground state.", "r²SCAN can give a metal moments that are too large, or that the real one lacks, and can choose the wrong order."], "caution": "Some of these results are doubtful; see the notes after them.", "values": {"sites": {"Mo": {"Vzz_1e21_V_per_m2": -2.17, "asymmetry": 0.9, "isotope": "95Mo", "quadrupole_coupling_size_MHz": 1.16, "highest_NQR_line_MHz": 0.311}, "Mn1": {"Vzz_1e21_V_per_m2": 0.8, "asymmetry": 0.61, "isotope": "55Mn", "quadrupole_coupling_size_MHz": 6.4, "highest_NQR_line_MHz": 1.8}, "Mn2": {"Vzz_1e21_V_per_m2": 0.85, "asymmetry": 0.41, "isotope": "55Mn", "quadrupole_coupling_size_MHz": 6.77, "highest_NQR_line_MHz": 1.97}, "Ga1": {"Vzz_1e21_V_per_m2": -11.3, "asymmetry": 0.23, "Vzz_axis": "at 39° to its shortest bond (to Mn)", "isotope": "69Ga", "quadrupole_coupling_size_MHz": 46.9, "highest_NQR_line_MHz": 23.7}, "Ga2": {"Vzz_1e21_V_per_m2": -11.3, "asymmetry": 0.27, "Vzz_axis": "at 39° to its shortest bond (to Mn)", "isotope": "69Ga", "quadrupole_coupling_size_MHz": 46.6, "highest_NQR_line_MHz": 23.6}, "C1": {"Vzz_1e21_V_per_m2": -1.84, "asymmetry": 0.21}, "C2": {"Vzz_1e21_V_per_m2": 0.73, "asymmetry": 0.95}}}, "structure": {"cell": {"a": 8.944, "b": 5.17, "c": 13.129, "beta": 103.26}, "sites": [["Mo", "8f", 0.0563, 0.0857, 0.9128], ["Mn", "8f", 0.1119, 0.4188, 0.0887], ["Mn", "8f", 0.2193, 0.4139, 0.4113], ["Ga", "4e", 0, 0.5669, 0.25], ["Ga", "8f", 0.175, 0.0911, 0.2499], ["C", "4c", 0.25, 0.25, 0], ["C", "8f", 0.0847, 0.2534, 0.5002]], "relaxed_in": "r²SCAN", "starting_structure": "a calculated one from the Open Quantum Materials Database"}, "ground_state": {"method": "r²SCAN", "program": "dft", "energy_above_hull_meV_per_atom": 45, "magnetic_order": "ferromagnetic"}, "notes_on_the_results": {"notes": ["By Löwdin's projections, Ga1's p orbital along the axis of Vzz holds 1.00 electrons, and the two across it 0.68 each on average; Ga2's p orbital along the axis of Vzz holds 1.00 electrons, and the two across it 0.68 each on average. These counts move charge from anions to cations, so they compare only between sites with like neighbours, and to about 0.03 electron. In our tests such counts followed large changes of a gradient, but not always those of about 10%.", "At Mo, Mn1, Mn2, C1 and C2, a coarser mesh of k-points may change the gradient by up to a quarter, or by 0.04 × 10²¹ V/m² where it is small.", "Where the asymmetry is near 1, Vzz's sign and axis say little."]}, "run_times": {"this_property": ["r²SCAN single point with electric field gradients, 2 runs (24 atoms, spin-polarised): 88 s (300 k-points) and 4.7 min (676 k-points) on 16 vCPUs (Intel Xeon).", "r²SCAN single point (24 atoms, 300 k-points, spin-polarised): 4.7 min on 16 vCPUs (Intel Xeon).", "Together these used 2.9 vCPU-hours."]}}